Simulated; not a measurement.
{"formula": "TiSiO4", "space_group": "F-43m", "property": "refractive index and optical absorption", "method": {"name": "r²SCAN by independent particles, moved to HSE06's gap, without excitons, local fields, phonons or spin–orbit coupling", "program": "dft", "known_error": "In our tests on 54 crystals with direct gaps over 1.2 eV, it missed the refractive index measured below the gap by 3% on average, while Abbe numbers were about a quarter too high, and absorption near the edge was often only half the measured."}, "notes": ["The onsets share the error of HSE06's gap. In our tests on 35 oxides of early transition metals to which it gave over 4 eV, HSE06's gap was always wider than the measured one, mostly an edge of absorption, by 1.0 eV on average.", "The remaining notes are on the crystal's structure and ground state.", "In a wide-gap oxide of Ti, V, Nb, Ta, Mo or W, the gap in r²SCAN is typically 0 to 15% below the measured edge of absorption, by our tests."], "values": {"refractive_index_at_long_wavelengths": 1.55, "electronic_permittivity": 2.4, "refractive_index_at_589_nm": 1.57, "abbe_number": 33, "onset_of_direct_absorption_at_1_per_μm_eV": 6.1, "onset_above_band_gap_eV": 0.24, "onset_of_direct_absorption_at_10_per_μm_eV": 6.11, "direct_absorption_at_589_nm_per_μm": 0, "efficiency_of_an_ideal_solar_cell_0.5_μm_thick_by_direct_absorption_percent": 0.0}, "structure": {"cell": {"a": 7.89}, "sites": [["Ti", "4a", 0, 0, 0], ["Si", "4c", 0.25, 0.25, 0.25], ["O", "16e", 0.1316, 0.1316, 0.1316]], "relaxed_in": "r²SCAN", "starting_structure": "a calculated one from the Alexandria database"}, "ground_state": {"method": "r²SCAN", "program": "dft", "energy_above_hull_meV_per_atom": 85, "magnetic_order": "none"}, "notes_on_the_results": {"notes": ["Every transition is moved up by 1.32 eV, which makes the least direct gap 6.10 eV, as in HSE06. The band gap in HSE06 is 5.86 eV, and without phonons nothing is absorbed between the two.", "The transition across r²SCAN's least direct gap, at Γ, is allowed: its Kane energy 2|p|²/m is 1.66 eV, as a mean over polarisations. Several states lie at each end, and the Kane energy is summed over those at one end.", "Up to 13 eV, the mean ε₂, smoothed, has 6 peaks, of which the lowest in energy and the most prominent are 4.3 at 6.4 eV, 3.2 at 7.6 eV, 4.0 at 11.3 eV and 3.3 at 11.7 eV."]}, "run_times": {"this_property": ["HSE06 single point (6 atoms, 4×4×4 k-mesh): 5 s on 16 vCPUs (AMD EPYC).", "r²SCAN single point with independent-particle optics, 2 runs (6 atoms, 5×5×5 k-mesh): 5 s (1 k-point for the optics, 20 empty bands) and 11 s (30 empty bands) on 4 vCPUs (AMD EPYC).", "Together these used 2.4 vCPU-minutes."]}}